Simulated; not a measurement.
{"formula": "Fe3Al2Si3O12", "space_group": "Cc", "property": "relaxed structure and ground state", "method": {"name": "r²SCAN+U (U = 2.5 eV on Fe)", "program": "dft", "in_general": "The crystal is relaxed with density functional theory in a plane-wave PAW code, using r²SCAN+U, with spin. That is r²SCAN, a meta-GGA functional, with Dudarev's U of 1.4 eV on Ti, 1 eV on V, 1 eV on Cr, 1.7 eV on Mn, 2.5 eV on Fe, 2.3 eV on Co, 2.4 eV on Ni, 2.7 eV on Mo and 3 eV on W. DFT starts from a learned potential's guess (PET-MAD or PET-OMat) where that lies near the starting structure, and from the starting structure too where the guess goes far. A few collinear magnetic orders are tried wherever a moment survives, and the relaxation keeps the starting symmetry unless such an order, or an order of the orbitals, lowers it. All this is at 0 K, for perfectly ordered crystals, without zero-point energy, spin–orbit coupling or long-range dispersion forces. Each U acts on the metal's d orbitals, made orthogonal to its neighbours' orbitals. Shinagawa et al. fitted the values to oxides' enthalpies and cathodes' voltages (2026, arXiv:2611.35542), and we refitted V's and Fe's to measured enthalpies, since theirs act on other orbitals and are too strong on these. With a U the d electrons can settle in several states. So where a magnetic ion's electrons have a choice of orbitals, or a magnet has little or no gap, the DFT code searches for the lowest state within the cell. Where its orbitals have less symmetry than the crystal, the atoms are free to follow. Bonding puts some charge into orbitals that are formally empty, most often under 0.4 of an electron for each orbital and spin, but up to about 0.75 in those that point at the anions around trivalent or tetravalent Mn or Ni. So a d shell's printed occupations add up to more than its ion's count, by about 0.3 for a divalent ion in an oxide, 1 for a trivalent one, 2 for a tetravalent one, and 2 to 4.5 where it is formally empty.", "caveats": ["The reference energies of O₂, F₂, Cl₂ and each metal with a U, and most values of U, were fitted to measured formation enthalpies, which may have included this crystal's.", "Iron's U was chosen here to suit measured enthalpies, one measured voltage and the measured band gap of Fe₂O₃."]}, "caution": "Some of these results are doubtful; see the notes after them.", "values": {"volume_Å3_per_atom": 9.6, "density_g_per_cm3": 4.31, "formation_energy_eV_per_atom": -2.712, "band_gap_eV": 3.19, "least_direct_gap_eV": 3.19, "magnetic_order": "ferrimagnetic", "net_spin_moment_μB_per_formula_unit": 0.0, "largest_atomic_spin_moment_μB": 3.56}, "structure": {"cell": {"a": 16.314, "b": 11.537, "c": 11.535, "beta": 134.99}, "sites": [["Fe", "4a", 0, 0.0018, 0], ["Fe", "4a", 0.0002, 0.4979, 0.2502], ["Fe", "4a", 0.123, 0.2524, 0.2493], ["Fe", "4a", 0.2464, 0.375, 0.6198], ["Fe", "4a", 0.2509, 0.1249, 0.125], ["Fe", "4a", 0.3731, 0.2479, 0.9995], ["Al", "4a", 0.2479, 0.0009, 0.373], ["Al", "4a", 0.2488, 0.4985, 0.8726], ["Al", "4a", 0.4965, 0.2512, 0.8723], ["Al", "4a", 0.499, 0.2497, 0.3744], ["Si", "4a", 0.123, 0.2495, 0.7472], ["Si", "4a", 0.2474, 0.125, 0.6235], ["Si", "4a", 0.2483, 0.375, 0.1239], ["Si", "4a", 0.373, 0.2504, 0.4973], ["Si", "4a", 0.4971, 0.0003, 0.9971], ["Si", "4a", 0.4969, 0.4997, 0.2469], ["O", "4a", 0.0324, 0.1994, 0.5598], ["O", "4a", 0.0327, 0.2982, 0.7548], ["O", "4a", 0.0447, 0.4024, 0.453], ["O", "4a", 0.0464, 0.0972, 0.8874], ["O", "4a", 0.0947, 0.0486, 0.2544], ["O", "4a", 0.0952, 0.4531, 0.1863], ["O", "4a", 0.1502, 0.2163, 0.4777], ["O", "4a", 0.1505, 0.2855, 0.076], ["O", "4a", 0.1983, 0.0338, 0.6712], ["O", "4a", 0.2003, 0.4657, 0.9779], ["O", "4a", 0.2125, 0.3471, 0.7864], ["O", "4a", 0.2144, 0.1526, 0.8874], ["O", "4a", 0.2813, 0.3477, 0.4532], ["O", "4a", 0.2829, 0.1527, 0.3581], ["O", "4a", 0.296, 0.0347, 0.5741], ["O", "4a", 0.2984, 0.4656, 0.2707], ["O", "4a", 0.3449, 0.2151, 0.7704], ["O", "4a", 0.3453, 0.2831, 0.173], ["O", "4a", 0.4001, 0.0489, 0.9914], ["O", "4a", 0.4002, 0.4488, 0.0601], ["O", "4a", 0.4467, 0.4026, 0.7862], ["O", "4a", 0.4489, 0.0975, 0.3583], ["O", "4a", 0.4637, 0.2025, 0.686], ["O", "4a", 0.4643, 0.2995, 0.4918]], "relaxed_in": "r²SCAN+U (U = 2.5 eV on Fe)", "starting_structure": "a measured one from the Crystallography Open Database", "before_relaxation": {"space_group": "Ia-3d", "cell": {"a": 11.525}, "sites": [["Fe", "24c", 0.125, 0, 0.25], ["Al", "16a", 0, 0, 0], ["Si", "24d", 0.375, 0, 0.25], ["O", "96h", 0.034, 0.049, 0.6528]]}}, "measured": ["Measured at 293 K, in space group Ia-3d: a = 11.525 Å (Physics and Chemistry of Minerals 19, 121, 1992; COD 9006109). That crystal was made under high pressure. The relaxed volume is 0.3% larger. The relaxed crystal is less symmetric than the measured one: its atoms are displaced by up to 0.04 Å."], "notes_on_the_results": {"notes": ["Relaxed Fe₃Al₂Si₃O₁₂: space group Cc, which is within 0.1 Å of space group Ia-3d, 80 atoms in the primitive cell, 9.60 Å³ per atom, 4.31 g/cm³", "The crystal began in space group Ia-3d with 80 atoms in the primitive cell, and lost some of that symmetry.", "Neighbours: Fe1, Fe2, Fe3, Fe4, Fe5 and Fe6 have 8 O at 2.19 to 2.41 Å. Al1, Al2, Al3 and Al4 have 6 O at 1.88 to 1.90 Å [AlO₆ octahedron]. Si1, Si2, Si3, Si4, Si5 and Si6 have 4 O at 1.63 to 1.64 Å [SiO₄ tetrahedron, angles 100 to 115°]. O1, O2, O3, O4, O5, O6, O7, O8, O9, O10, O11, O12, O13, O14, O15, O16, O17, O18, O19, O20, O21, O22, O23 and O24 have 1 Si at 1.63 to 1.64 Å, 1 Al at 1.88 to 1.90 Å (Si–O–Al 132 to 133°) and 2 Fe at 2.19 to 2.41 Å. The shortest Fe–Si distance is 2.88 Å, Fe–Al 3.20 Å, Al–Si 3.21 Å, Fe–Fe 3.47 Å and Si–Si 3.51 Å.", "Formation energy: −2.712 eV per atom, from Fe's fitted energy, fcc Al (space group Fm-3m), Si (space group Fd-3m) and O₂'s fitted energy.", "Magnetism: undecided, since the lowest states are too close to rank with confidence. One has a net moment of 4.0 μB per formula unit, and the results here are for another, which is ferrimagnetic, with no net moment. Its opposed Fe moments are equal, as in an antiferromagnet, and it counts as ferrimagnetic only because no symmetry relates their sites. Spins are parallel out to 3.49 Å, and opposed in all of the Fe2–Fe5 pairs at 3.53 Å and in all of the Fe1–Fe3 pairs at 3.53 Å. The moments within atomic spheres, whose radii are about 0.4 of each atom's shortest bond and so grow with it, are Fe2 3.55, Fe1 −3.56, Fe3 3.55, Fe6 −3.56, Fe4 3.56, Fe5 −3.55, O3 0.04, O12 −0.04, O4 −0.04, O13 0.04, O23 0.04, O1 −0.04, O10 0.04, O9 −0.04, O18 −0.04, O6 0.04, O20 −0.04, O7 0.04 μB.", "This is the lowest state found from 60 collinear starts. On the structure relaxed from parallel spins, rougher runs with fewer k-points give the states these energies in meV per Fe, by the share of pairs that are opposed: this order (none of Fe2–Fe3 at 3.48 Å, none of Fe2–Fe4 at 3.48 Å, none of Fe5–Fe6 at 3.49 Å, all of Fe2–Fe5 at 3.53 Å and all of Fe1–Fe3 at 3.53 Å), −2.2; none of Fe2–Fe3 at 3.48 Å, none of Fe2–Fe4 at 3.48 Å, none of Fe5–Fe6 at 3.49 Å, all of Fe2–Fe5 at 3.53 Å and none of Fe1–Fe3 at 3.53 Å, −2.2; all of Fe2–Fe3 at 3.48 Å, none of Fe2–Fe4 at 3.48 Å, all of Fe5–Fe6 at 3.49 Å, none of Fe2–Fe5 at 3.53 Å and all of Fe1–Fe3 at 3.53 Å, −2.1; parallel, 0. With each relaxed and with the full k-points, this state lies 2.2 meV per Fe below parallel spins. The list leaves out further states, from −2.1 up.", "Occupations of the d shells' natural orbitals, out of 1 for each spin, with U = 2.5 eV on Fe: Fe2, majority 1.00 × 5 and minority 0.99, 0.08, 0.07, 0.04 × 2; Fe1, majority 1.00 × 5 and minority 0.99, 0.08, 0.07, 0.05, 0.04; Fe3, majority 1.00 × 5 and minority 0.99, 0.08, 0.07, 0.05, 0.04; Fe6, majority 1.00 × 5 and minority 0.99, 0.08, 0.07, 0.05, 0.04. Other sites are left out.", "These electrons may settle in several states, and this is the lowest that a search found in this cell. Their orbitals have less symmetry than the starting structure, and the atoms were free to follow.", "Band gap (r²SCAN+U): 3.19 eV, direct, at the zone-boundary point k = (0.5, 0.5, −0.5). Both edges belong to the spin of the positive moments. The valence bands are as high at the zone-boundary point k = (1, 0, 0), to within 0.01 eV. The conduction bands are as low at Γ, to within 0.01 eV. Here k is in the reciprocal axes of the conventional cell."]}, "run_times": {"this_calculation": ["The learned potential PET-OMat, first guess at the structure, which DFT may not use (80 atoms): 12 s on 4 vCPUs (Intel Xeon).", "r²SCAN+U single point, 68 runs: from 18 s (80 atoms, 2×2×2 k-mesh, spin-polarised, light settings) to 8.2 min (80 atoms, 60 k-points, spin-polarised) on 16 vCPUs, summing to 62 min.", "r²SCAN+U search for the lowest filling of the orbitals, 3 runs (80 atoms, spin-polarised, light settings): from 55 s (4 k-points) to 47 min (2×2×2 k-mesh) on 16 vCPUs, summing to 51 min.", "r²SCAN+U relaxation, 7 runs (80 atoms, spin-polarised): from 2.8 min (3×3×3 k-mesh, 6 steps) to 31 min (60 k-points, 3 steps) on 16 vCPUs, summing to 61 min.", "r²SCAN+U single point with band energies, 2 runs (80 atoms, 60 k-points, spin-polarised): 4.3 min (bands at 46 k-points) and 12 min (bands at 56 k-points) on 16 vCPUs.", "Together these used 51 vCPU-hours."]}}